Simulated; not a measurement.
{"formula": "Sc4Ag2GaAl", "space_group": "R-3m", "property": "electric field gradients and quadrupole couplings", "method": {"name": "r²SCAN", "program": "dft", "known_error": "In our tests on 74 crystals, 83 quadrupole couplings of various elements lay typically 10% from the measured ones, and within 25% four times in five, though small ones can be far off."}, "notes": ["The gradients are for atoms at rest. Vzz is the tensor's principal value of largest size. A coupling is the size of eQVzz/h, for the isotope's tabulated quadrupole moment Q (Stone, IAEA, INDC(NDS)-0833, 2021). A site's number counts its element's sites in the structure's order."], "caution": "Some of these results are doubtful; see the notes after them.", "values": {"sites": {"Sc1": {"Vzz_1e21_V_per_m2": 0.0}, "Sc2": {"Vzz_1e21_V_per_m2": 0.0}, "Ag": {"Vzz_1e21_V_per_m2": 0.63, "asymmetry": 0.0}, "Ga": {"Vzz_1e21_V_per_m2": 0.22, "asymmetry": 0.0, "isotope": "69Ga", "quadrupole_coupling_size_MHz": 0.899, "highest_NQR_line_MHz": 0.45}, "Al": {"Vzz_1e21_V_per_m2": -0.16, "asymmetry": 0.0, "Vzz_axis": "along c (towards a neighbouring Sc)", "isotope": "27Al", "quadrupole_coupling_size_MHz": 0.567, "highest_NQR_line_MHz": 0.17}}}, "structure": {"cell": {"a": 4.807, "c": 23.588}, "sites": [["Sc", "6c", 0, 0, 0.1222], ["Sc", "6c", 0, 0, 0.3729], ["Ag", "6c", 0, 0, 0.2438], ["Ga", "3a", 0, 0, 0], ["Al", "3b", 0, 0, 0.5]], "relaxed_in": "r²SCAN", "starting_structure": "a calculated one from the Alexandria database"}, "ground_state": {"method": "r²SCAN", "program": "dft", "energy_above_hull_meV_per_atom": 5, "magnetic_order": "none"}, "notes_on_the_results": {"notes": ["By Löwdin's projections, Al's p orbital along the axis of Vzz holds 1.02 electrons, and the two across it 1.01 each on average. These counts move charge from anions to cations, so they compare only between sites with like neighbours, and to about 0.03 electron. In our tests an imbalance of under 0.2 electron followed the gradient poorly.", "At Sc1 and Sc2, Vzz is under 0.005 in size, and is counted as zero.", "At Ag and Ga, a coarser mesh of k-points may change the gradient by up to a quarter, or by 0.04 × 10²¹ V/m² where it is small."]}, "run_times": {"this_property": ["r²SCAN single point with electric field gradients, 2 runs (8 atoms): 8 s (1,323 k-points) and 13 s (2,916 k-points) on 16 vCPUs (AMD EPYC).", "r²SCAN single point (8 atoms, 500 k-points): 16 s on 4 vCPUs (AMD EPYC).", "Together these used 6.7 vCPU-minutes."]}}